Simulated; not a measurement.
{"formula": "Na3Rh3TiS8", "space_group": "R-3m", "property": "spin–orbit splittings at the band edges", "method": {"name": "r²SCAN with spin–orbit coupling", "program": "dft", "known_error": "In our tests on 11 semiconductors with no atom heavier than tellurium, r²SCAN's split-off energies were typically 5% under the measured ones (in Carrier and Wei, arXiv:cond-mat/0403409), while its gaps are usually too narrow, and its spin splittings have had only one test against measurement (Sakano et al., arXiv:1205.3005)."}, "notes": ["The bands, and so the gap, were made self-consistent with spin–orbit coupling, with no atom moved.", "The crystal has an inversion, which with time reversal keeps every level twofold, so no band's spins are split.", "Coordinates of k are in the reciprocal axes of the conventional cell."], "structure": {"cell": {"a": 7.063, "c": 19.602}, "sites": [["Na", "9d", 0.5, 0, 0.5], ["Rh", "9e", 0.5, 0, 0], ["Ti", "3a", 0, 0, 0], ["S", "6c", 0, 0, 0.2709], ["S", "18h", 0.1636, 0.8364, 0.5999]], "relaxed_in": "r²SCAN", "starting_structure": "a calculated one from the Alexandria database"}, "values": {"r²SCAN_gap_without_the_coupling_eV": 0.73, "r²SCAN_gap_with_the_coupling_eV": 0.73, "valence_top_at": "zone-boundary point k = (0, 0.5, 1)", "conduction_bottom_at": "zone-boundary point k = (0, 0.5, 1)", "valence_spin_splitting_meV": 0, "valence_spin_splitting_coefficient_α_eV_Å": 0, "conduction_spin_splitting_meV": 0, "conduction_spin_splitting_coefficient_α_eV_Å": 0}, "ground_state": {"method": "r²SCAN", "program": "dft", "energy_above_hull_meV_per_atom": 35, "magnetic_order": "none"}, "notes_on_the_results": {"notes": ["Without the coupling, neither edge is a threefold level that lies clear of the other bands, so no split-off energy is given.", "The remaining notes are on the crystal's structure and ground state.", "At its size, the gap in r²SCAN is typically 20 to 40% too narrow, by our tests, and can be under half the real one."]}, "run_times": {"this_property": ["r²SCAN+SOC single point with band energies (15 atoms, 4×4×4 k-mesh, with a search for the band edges over many further k-points): 19 s on 16 vCPUs (Intel Xeon)."]}}